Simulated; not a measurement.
{"formula": "MgCl2·2H2O", "space_group": "C2/m", "property": "relaxed structure and formation energy", "method": {"name": "r²SCAN+rVV10", "program": "dft", "known_error": "On molecular and organic crystals with hydrogen in our tests, none with a Hubbard U, it put 14 formation energies 0.1 eV per atom below their measured enthalpies, and made volumes 5% too small, on average. Its competing phases and elements may have used one too. Put on one zero, their energies agreed within 0.13 meV per atom in nine of ten, but about one magnetic run in fifty ended in another state."}, "notes": ["A learned potential took the relaxation's first steps, and DFT finished it. No distortion of lower symmetry was looked for, except any that an order of spins or orbitals brings, so the crystal may be unstable against one.", "The hull is built from a list of measured and predicted phases of these elements, in the same method. Most of those were relaxed by a learned potential and then loosely by DFT, which in a few left the potential's cell as it was.", "The formation energy leaves out zero-point energy, which matters with so much hydrogen.", "The formation energy is relative to hcp Mg, O₂ molecules, H₂ molecules and Cl₂ molecules.", "Our list of phases has no other structure of this formula, so none was compared.", "The gap in r²SCAN+rVV10 is typically 20 to 30% too narrow, by our tests."], "values": {"formation_energy_eV_per_atom": -1.512, "energy_above_hull_meV_per_atom": 0, "cohesive_energy_eV_per_atom": 3.68, "band_gap_eV": 6.09, "gap_is_direct": true, "least_direct_gap_eV": 6.09, "density_g_per_cm3": 1.99, "volume_Å3_per_atom": 12.15, "magnetic_order": "none", "dimensions_of_bonding": 1, "is_polar": false, "nearest_neighbours_Å": {"O–H": 0.97, "Mg–O": 2.02, "H–Cl": 2.21}, "neighbours": {"Mg": "2 O at 2.02 Å (180° apart) and 4 Cl (2 at 2.48 and 2 at 2.56 Å) [MgO₂Cl₄ octahedron]", "O": "2 H at 0.97 Å (107° apart) and 1 Mg at 2.02 Å", "H": "1 O at 0.97 Å, facing 1 Cl at 2.21 Å (O–H···Cl 168°)", "Cl": "2 H at 2.21 Å (bonded to other atoms) and 2 Mg at 2.48 and 2.56 Å (Mg–Cl–Mg 92°)"}, "shortest_distances_of_other_pairs_Å": {"Mg–Mg": 3.63}, "lowest_mixture_of_other_formulas": [{"formula": "MgCl2·4H2O", "space_group": "Pbcn", "share_of_atoms": 0.556, "formation_energy_eV_per_atom": -1.354, "structure_is_from": "the Materials Project"}, {"formula": "MgCl2·H2O", "space_group": "Pnma", "share_of_atoms": 0.444, "formation_energy_eV_per_atom": -1.698, "structure_is_from": "the Materials Project"}], "energy_above_that_mixture_meV_per_atom": -5}, "measured": ["Measured at 298 K: a = 7.389 Å, b = 8.550 Å, c = 3.649 Å and β = 98.96° (Kaduk, Acta Crystallographica B, 2002; COD 2103098). The relaxed volume is 3.9% smaller. In the measured cell, the relaxed fractional coordinates put every atom but H within 0.07 Å of its measured place, and every H within 0.15 Å. A measured place of H is often rough, above all where it was found with X-rays, which hardly see H and put it too near the atom that it is bonded to.", "Measured: formation enthalpy -1280 kJ/mol for MgH4(ClO)2 (298.15 K, solution calorimetry).", "Measured: formation enthalpy -305.86 kcal/mol for MgCl2(H2O)2, or -1.4737 eV/atom (298 K).", "Measured: volume 12.65 Å³/atom (298 K, diffraction)."], "structure": {"cell": {"a": 7.2, "b": 8.464, "c": 3.627, "beta": 98.17}, "sites": [["Mg", "2a", 0, 0, 0], ["O", "4g", 0, 0.2385, 0], ["H", "8j", 0.0836, 0.3072, 0.1628], ["Cl", "4i", 0.2451, 0, 0.5536]], "relaxed_in": "r²SCAN+rVV10", "before_relaxation": {"source": "a measured one from the Crystallography Open Database", "space_group": "C2/m", "cell": {"a": 7.389, "b": 8.55, "c": 3.649, "beta": 98.96}, "sites": [["Mg", "2a", 0, 0, 0], ["O", "4g", 0, 0.2363, 0], ["H", "8j", 0.071, 0.3013, 0.1304], ["Cl", "4i", 0.2441, 0, 0.5703]]}}, "notes_on_the_results": {"notes": ["Through its 2 O and 4 Cl, Mg shares edges with 2 Mg.", "The strongest bonds, judged by their lengths, form chains, and the shortest contact between those is H–Cl at 2.21 Å. Between atoms other than H it is O–Cl at 3.17 Å.", "The relaxed crystal is itself among the listed phases, one from our own calculations.", "No moments survive from a start with parallel spins.", "The band gap is direct, at Γ."]}, "run_times": {"relaxation_and_ground_state": ["r²SCAN+rVV10 single point (9 atoms, 96 k-points, spin-polarised): 9 s on 4 vCPUs (AMD EPYC).", "r²SCAN+rVV10 relaxation, 2 runs (9 atoms): 7 s (360 k-points, 2 steps) and 8 s (96 k-points, 9 steps) on 16 vCPUs (AMD EPYC).", "r²SCAN+rVV10 single point with band energies (9 atoms, 96 k-points, bands at 158 k-points): 5 s on 16 vCPUs (AMD EPYC).", "r²SCAN+rVV10 single point with band energies (9 atoms, 96 k-points, bands at 5 k-points): 6 s on 4 vCPUs (AMD EPYC).", "Together these used 6.3 vCPU-minutes."]}}